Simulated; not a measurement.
{"material": "amorphous B₀.₆Al₀.₄O₁.₅ on monolayer WSe₂", "family": "amorphous insulators on monolayer channels", "design": {"channel": "WSe2", "host": "B", "guest": "Al", "share": 0.4, "nitrogen": 0}, "what": "one periodic stack of amorphous B₀.₆Al₀.₄O₁.₅ and monolayer WSe₂, with two interfaces", "formula": "Al24W12B36H8O94Se24", "method": "A stack is periodic, with one perfect trigonal prismatic sheet of 12 formula units between the two faces of a film of the insulator. The film was melted and quenched alone by the learned potential PET-MAD, with every mass set to 25 u, and four hydrogens on each face, which extra anions balance (two H₂O in an oxide). Restraints kept it within 21 Å, the anions apart, and each hydrogen on an anion near its face. That potential, with D3's dispersion, laid the sheet on the film and set the stack's height. Then r²SCAN+rVV10 relaxed its atoms for up to about eight steps at Γ, and r²SCAN at one other k-point lined up the sheet and the film's middle by the potentials at their atoms. The insulator's edges are medians over 6 cells of the glass alone, which PET-MAD quenched and r²SCAN relaxed. They are from PBE0 with 1/ε∞ of exact exchange, in one snapshot of PET-MAD's zero-point and 300 K vibrations. The sheet is cut from the 2H crystal, as r²SCAN+rVV10 relaxes that. Its edges are the free sheet's in HSE06, each moved as spin–orbit coupling moves r²SCAN's. The code is our DFT code, but for the crystal, the spin–orbit shifts and the glass's ε∞, which are VASP's.", "check_against_measurements": {"summary": "This method failed its check, against 20 barriers for holes by photoemission on MoS₂ and WS₂ of one or more layers. A change of insulator was 1.31 eV off (root mean square), where 0.5 was allowed and predicting no change gives 1.28. The values were 1.0 eV off, and the worst, one each of TiO₂ and ZnO, 2.5 eV. Three changes of channel on silica were 0.95 eV off, against 0.57. Six conduction edges by internal photoemission were from 0.4 eV too low to 1.4 eV too high. These figures are from before hydrogen was tethered to the anions in the melt. The channel's gap, which the barrier for electrons subtracts, is unchecked, as are the density, the permittivity and the bonds.", "properties": {}}, "caveats": ["The barriers rest on the dipoles of the film's faces, which the potential and the assumed amount of hydrogen set, and the standard errors leave that out. The potential feels no long-range field, and nothing keeps a film unpolarised. So a stack's barriers are for the film's middle, between faces whose own can differ by 2 eV. An insulator that is grown on a sheet may meet it quite differently, and its screening of the sheet's gap isn't included.", "A stack has a gap if r²SCAN gives it over 0.3 eV at its one k-point. The others are averaged in, and the mean is unsound if they are the majority.", "By our own rule, a cell is partly crystallised if its cations' strongest Bragg peak is over half a perfect crystal's. Glassy ones have 0.15 to 0.4 of it, and some lie between.", "The hybrid's gaps of these glasses can miss those of real films by about 2 eV either way. Silica's is 9.9 eV against a measured 8.9 (Afanas'ev and Stesmans, 2000).", "The quick quench leaves defects in some films, such as molecules of water, or silicon with under four anions."], "this_stack": {"electron_barrier_ev": 2.178, "hole_barrier_ev": 4.879, "r2scan_gap_at_one_k_point_ev": 2.304}, "mean_of_all_stacks": {"electron_barrier_ev": 2.21, "hole_barrier_ev": 4.847, "percent_with_a_gap": 100.0}, "partly_crystallised": false, "strongest_bragg_peak_of_the_cations": 0.18, "closest_pair_across_without_hydrogen": {"atoms": "Se–O", "angstrom": 3.03}, "hydrogens_on_no_anion": 0, "oxygens_with_two_or_more_hydrogens": 0, "quench_ps": 14.4, "structure_from_learned_potential": {"lattice_angstrom": [[11.424, 0.0, 0.0], [-5.712, 9.894, 0.0], [0.0, 0.0, 27.511]], "sites_fractional": [["W", 0.1535, 0.6643, 0.0577], ["Se", 0.8203, 0.3305, 0.9966], ["Se", 0.8195, 0.3305, 0.1179], ["W", 0.3194, 0.9974, 0.0574], ["Se", 0.9868, 0.664, 0.997], ["Se", 0.9857, 0.6636, 0.1173], ["W", 0.1529, 0.1636, 0.0573], ["Se", 0.82, 0.8306, 0.9965], ["Se", 0.8194, 0.83, 0.1178], ["W", 0.3202, 0.4983, 0.0574], ["Se", 0.9853, 0.1626, 0.9974], ["Se", 0.985, 0.1629, 0.1171], ["W", 0.4863, 0.8308, 0.0573], ["Se", 0.1533, 0.4983, 0.9974], ["Se", 0.153, 0.4968, 0.118], ["W", 0.487, 0.3316, 0.0572], ["Se", 0.153, 0.9974, 0.9968], ["Se", 0.1531, 0.9979, 0.1177], ["W", 0.653, 0.6639, 0.057], ["Se", 0.3194, 0.3313, 0.997], ["Se", 0.3199, 0.3308, 0.1176], ["W", 0.8181, 0.9958, 0.0573], ["Se", 0.4862, 0.6644, 0.9964], ["Se", 0.487, 0.6645, 0.1177], ["W", 0.6534, 0.1642, 0.0573], ["Se", 0.3192, 0.8304, 0.9971], ["Se", 0.32, 0.8314, 0.118], ["W", 0.819, 0.4964, 0.0572], ["Se", 0.4865, 0.1642, 0.9973], ["Se", 0.4864, 0.1645, 0.1177], ["W", 0.9865, 0.8312, 0.0573], ["Se", 0.6533, 0.4972, 0.9965], ["Se", 0.6531, 0.4978, 0.1177], ["W", 0.9859, 0.3306, 0.0572], ["Se", 0.6529, 0.9973, 0.9967], ["Se", 0.6525, 0.9971, 0.1179], ["B", 0.867, 0.3473, 0.655], ["B", 0.6093, 0.7244, 0.7052], ["O", 0.8096, 0.3444, 0.4045], ["O", 0.8812, 0.1406, 0.5051], ["O", 0.772, 0.7406, 0.4673], ["O", 0.2523, 0.7948, 0.6857], ["O", 0.4608, 0.434, 0.644], ["O", 0.9874, 0.0454, 0.7806], ["O", 0.255, 0.3603, 0.3564], ["O", 0.7053, 0.7222, 0.354], ["O", 0.7228, 0.9225, 0.4725], ["Al", 0.2047, 0.6926, 0.8168], ["B", 0.5871, 0.3465, 0.8721], ["O", 0.5717, 0.8111, 0.7296], ["Al", 0.1213, 0.1995, 0.6228], ["B", 0.5944, 0.1365, 0.5039], ["O", 0.7796, 0.0512, 0.5832], ["B", 0.1442, 0.5777, 0.5581], ["O", 0.3456, 0.4491, 0.8515], ["O", 0.486, 0.6737, 0.3758], ["B", 0.6269, 0.0862, 0.7876], ["O", 0.5197, 0.562, 0.3088], ["O", 0.543, 0.1997, 0.5319], ["O", 0.6127, 0.1603, 0.3828], ["O", 0.2452, 0.1875, 0.8845], ["B", 0.0029, 0.7516, 0.4163], ["Al", 0.6432, 0.6043, 0.4996], ["O", 0.5699, 0.1197, 0.6085], ["O", 0.5006, 0.8182, 0.5719], ["Al", 0.293, 0.2242, 0.3747], ["B", 0.9852, 0.7272, 0.779], ["B", 0.9908, 0.2843, 0.8702], ["B", 0.9835, 0.1611, 0.7888], ["O", 0.5852, 0.2792, 0.3028], ["O", 0.2118, 0.7397, 0.4753], ["O", 0.9994, 0.1188, 0.6716], ["O", 0.2812, 0.4211, 0.2518], ["B", 0.8749, 0.5655, 0.6386], ["O", 0.6711, 0.2174, 0.4683], ["B", 0.5706, 0.6551, 0.346], ["Al", 0.0489, 0.681, 0.5001], ["B", 0.2886, 0.692, 0.4912], ["B", 0.18, 0.9029, 0.5486], ["B", 0.3524, 0.936, 0.879], ["O", 0.3, 0.8143, 0.8598], ["O", 0.4552, 0.3395, 0.4036], ["O", 0.0509, 0.8066, 0.5343], ["O", 0.8487, 0.4354, 0.6287], ["O", 0.4883, 0.5215, 0.4588], ["O", 0.2582, 0.6076, 0.5309], ["O", 0.9542, 0.1313, 0.3063], ["Al", 0.8129, 0.6671, 0.3359], ["O", 0.6561, 0.4726, 0.453], ["O", 0.2169, 0.5512, 0.8311], ["Al", 0.8908, 0.1815, 0.6976], ["B", 0.8058, 0.866, 0.4555], ["O", 0.7686, 0.229, 0.6751], ["O", 0.1074, 0.8692, 0.434], ["O", 0.0265, 0.5485, 0.5379], ["O", 0.4239, 0.5889, 0.5999], ["B", 0.4595, 0.2228, 0.3186], ["O", 0.7583, 0.5729, 0.6492], ["O", 0.6657, 0.5409, 0.5525], ["Al", 0.9736, 0.2861, 0.3147], ["O", 0.2358, 0.4933, 0.42], ["Al", 0.2628, 0.012, 0.4584], ["O", 0.5785, 0.9595, 0.6577], ["B", 0.5266, 0.4351, 0.4356], ["O", 0.098, 0.0645, 0.3451], ["O", 0.6004, 0.0682, 0.7413], ["O", 0.8824, 0.7032, 0.2783], ["B", 0.5487, 0.2044, 0.5802], ["B", 0.756, 0.2765, 0.8527], ["Al", 0.7155, 0.324, 0.346], ["O", 0.4722, 0.221, 0.8773], ["O", 0.2424, 0.587, 0.7057], ["O", 0.7837, 0.9948, 0.6937], ["O", 0.9537, 0.9401, 0.2783], ["Al", 0.8143, 0.7006, 0.6987], ["O", 0.2583, 0.0117, 0.5199], ["O", 0.5351, 0.3018, 0.6039], ["Al", 0.6057, 0.991, 0.5913], ["O", 0.0827, 0.3283, 0.9061], ["B", 0.8926, 0.1216, 0.5552], ["O", 0.9137, 0.9604, 0.4313], ["O", 0.02, 0.1814, 0.5738], ["O", 0.2122, 0.115, 0.4249], ["B", 0.6402, 0.8972, 0.6809], ["O", 0.9347, 0.2151, 0.7579], ["B", 0.3747, 0.4726, 0.6255], ["Al", 0.5787, 0.1137, 0.6812], ["O", 0.8715, 0.2803, 0.8689], ["O", 0.5835, 0.9628, 0.815], ["B", 0.8041, 0.0718, 0.467], ["O", 0.9917, 0.3581, 0.666], ["O", 0.6311, 0.7777, 0.6586], ["O", 0.0728, 0.4037, 0.3563], ["O", 0.0194, 0.85, 0.2156], ["O", 0.7694, 0.5029, 0.3582], ["O", 0.9183, 0.9397, 0.8567], ["O", 0.5739, 0.7015, 0.5307], ["O", 0.8235, 0.294, 0.3056], ["O", 0.4174, 0.7344, 0.4695], ["Al", 0.4068, 0.6026, 0.4287], ["O", 0.0421, 0.2329, 0.8326], ["O", 0.2347, 0.8817, 0.5897], ["B", 0.9514, 0.8274, 0.259], ["B", 0.0027, 0.0451, 0.3099], ["O", 0.9916, 0.677, 0.6431], ["O", 0.6523, 0.6474, 0.7237], ["O", 0.4129, 0.0369, 0.432], ["Al", 0.6176, 0.4803, 0.6085], ["Al", 0.5637, 0.8496, 0.5055], ["Al", 0.1601, 0.4914, 0.6559], ["Al", 0.7957, 0.4859, 0.4215], ["B", 0.3409, 0.5609, 0.8347], ["Al", 0.1643, 0.7561, 0.6317], ["O", 0.9493, 0.6309, 0.4431], ["O", 0.2339, 0.3954, 0.6342], ["B", 0.3325, 0.1424, 0.8818], ["B", 0.5001, 0.6966, 0.5708], ["O", 0.6852, 0.2036, 0.8131], ["O", 0.0044, 0.8502, 0.7973], ["O", 0.9544, 0.7723, 0.3748], ["O", 0.3671, 0.2641, 0.3096], ["O", 0.0533, 0.672, 0.7998], ["B", 0.7258, 0.2071, 0.4243], ["B", 0.1577, 0.3262, 0.2399], ["B", 0.9708, 0.9414, 0.8116], ["Al", 0.4853, 0.8014, 0.784], ["B", 0.1852, 0.4211, 0.3793], ["O", 0.4595, 0.6736, 0.8222], ["O", 0.5801, 0.0137, 0.5189], ["O", 0.3214, 0.7652, 0.7641], ["B", 0.2706, 0.7155, 0.7166], ["O", 0.4763, 0.1821, 0.691], ["O", 0.1643, 0.5982, 0.6089], ["Al", 0.0529, 0.9777, 0.4012], ["O", 0.2827, 0.0049, 0.8841], ["B", 0.4751, 0.1015, 0.3915], ["Al", 0.2027, 0.3075, 0.8715], ["Al", 0.4063, 0.2414, 0.6511], ["O", 0.5909, 0.4638, 0.8649], ["O", 0.4888, 0.9988, 0.8938], ["O", 0.9023, 0.6671, 0.7412], ["Al", 0.3683, 0.4202, 0.3033], ["O", 0.4001, 0.1197, 0.3544], ["B", 0.8984, 0.9826, 0.6805], ["O", 0.784, 0.1229, 0.4257], ["O", 0.2465, 0.1644, 0.6299], ["O", 0.1245, 0.2055, 0.2204], ["O", 0.0491, 0.3551, 0.2519], ["O", 0.9034, 0.871, 0.679], ["O", 0.7097, 0.3481, 0.8777], ["H", 0.03, 0.1376, 0.2203], ["H", 0.0905, 0.4526, 0.2527], ["H", 0.7735, 0.2535, 0.2763], ["H", 0.0051, 0.766, 0.2021], ["H", 0.5044, 0.4613, 0.8594], ["H", 0.5606, 0.9711, 0.8499], ["H", 0.9107, 0.8664, 0.8762], ["H", 0.5207, 0.0942, 0.8991]]}, "structure_after_r2scan": {"lattice_angstrom": [[11.424, 0.0, 0.0], [-5.712, 9.894, 0.0], [0.0, 0.0, 27.511]], "sites_fractional": [["W", 0.1392, 0.6697, 0.0606], ["Se", 0.8059, 0.3361, 0.9994], ["Se", 0.8054, 0.336, 0.1211], ["W", 0.3048, 0.0026, 0.0601], ["Se", 0.9725, 0.6696, 0.9998], ["Se", 0.9717, 0.6694, 0.1208], ["W", 0.139, 0.1695, 0.0598], ["Se", 0.8056, 0.8359, 0.9995], ["Se", 0.8054, 0.8351, 0.1213], ["W", 0.3056, 0.5035, 0.0601], ["Se", 0.9699, 0.1676, 0.0], ["Se", 0.9714, 0.1687, 0.1204], ["W", 0.472, 0.8362, 0.0603], ["Se", 0.1386, 0.504, 0.9997], ["Se", 0.1392, 0.5025, 0.1212], ["W", 0.4726, 0.3369, 0.0598], ["Se", 0.1384, 0.0026, 0.9991], ["Se", 0.1396, 0.0044, 0.1207], ["W", 0.6389, 0.669, 0.0602], ["Se", 0.3055, 0.3372, 0.9992], ["Se", 0.3061, 0.3366, 0.1203], ["W", 0.8042, 0.0011, 0.0606], ["Se", 0.4724, 0.6699, 0.9993], ["Se", 0.4723, 0.6694, 0.1209], ["W", 0.6395, 0.1693, 0.0603], ["Se", 0.3048, 0.8354, 0.9996], ["Se", 0.3057, 0.8369, 0.1211], ["W", 0.8049, 0.5021, 0.0602], ["Se", 0.4724, 0.1692, 0.9998], ["Se", 0.472, 0.1698, 0.1206], ["W", 0.9727, 0.837, 0.0603], ["Se", 0.6394, 0.503, 0.9991], ["Se", 0.6384, 0.5023, 0.121], ["W", 0.9721, 0.3365, 0.0602], ["Se", 0.6392, 0.0024, 0.9996], ["Se", 0.6382, 0.0024, 0.1212], ["B", 0.8671, 0.3454, 0.6551], ["B", 0.6162, 0.7254, 0.707], ["O", 0.8172, 0.3447, 0.4041], ["O", 0.8856, 0.1408, 0.5058], ["O", 0.7775, 0.7407, 0.4681], ["O", 0.2482, 0.7915, 0.6844], ["O", 0.4622, 0.431, 0.6442], ["O", 0.9786, 0.0444, 0.78], ["O", 0.2624, 0.3618, 0.3556], ["O", 0.7105, 0.7205, 0.3546], ["O", 0.7296, 0.9227, 0.4729], ["Al", 0.2016, 0.6925, 0.816], ["B", 0.5789, 0.341, 0.8703], ["O", 0.5756, 0.8108, 0.7309], ["Al", 0.1235, 0.1982, 0.6236], ["B", 0.5991, 0.1354, 0.5035], ["O", 0.7823, 0.0502, 0.5835], ["B", 0.1487, 0.5756, 0.5567], ["O", 0.3328, 0.4394, 0.8487], ["O", 0.4905, 0.6739, 0.3745], ["B", 0.627, 0.0824, 0.789], ["O", 0.5266, 0.5603, 0.3086], ["O", 0.5489, 0.1995, 0.5317], ["O", 0.6207, 0.1612, 0.3825], ["O", 0.242, 0.1825, 0.886], ["B", 0.0113, 0.7535, 0.4147], ["Al", 0.6469, 0.6028, 0.4988], ["O", 0.5716, 0.1168, 0.6085], ["O", 0.5067, 0.8172, 0.5722], ["Al", 0.2964, 0.223, 0.3736], ["B", 0.9805, 0.7214, 0.7735], ["B", 0.9893, 0.2871, 0.8723], ["B", 0.9793, 0.1615, 0.7904], ["O", 0.5924, 0.2794, 0.3029], ["O", 0.2186, 0.7393, 0.4747], ["O", 0.0018, 0.1191, 0.6724], ["O", 0.2859, 0.4173, 0.2511], ["B", 0.8747, 0.5636, 0.6361], ["O", 0.6768, 0.2173, 0.468], ["B", 0.5763, 0.6538, 0.3455], ["Al", 0.0551, 0.6812, 0.4985], ["B", 0.2948, 0.6908, 0.4904], ["B", 0.1866, 0.9027, 0.5467], ["B", 0.3496, 0.9314, 0.8789], ["O", 0.301, 0.8102, 0.8591], ["O", 0.4607, 0.3383, 0.4027], ["O", 0.0571, 0.8082, 0.5317], ["O", 0.8456, 0.4312, 0.6286], ["O", 0.4949, 0.5226, 0.457], ["O", 0.2635, 0.6053, 0.5299], ["O", 0.9679, 0.1382, 0.3069], ["Al", 0.8185, 0.6671, 0.335], ["O", 0.6629, 0.4734, 0.4518], ["O", 0.2081, 0.5468, 0.8278], ["Al", 0.8927, 0.1813, 0.6988], ["B", 0.8129, 0.8663, 0.456], ["O", 0.7698, 0.2266, 0.6753], ["O", 0.118, 0.8704, 0.4319], ["O", 0.0319, 0.5481, 0.5361], ["O", 0.4276, 0.5869, 0.6001], ["B", 0.4663, 0.2223, 0.3183], ["O", 0.759, 0.573, 0.6473], ["O", 0.6647, 0.535, 0.5514], ["Al", 0.9843, 0.2926, 0.3103], ["O", 0.2406, 0.4946, 0.4185], ["Al", 0.2712, 0.0142, 0.4574], ["O", 0.5807, 0.9576, 0.6586], ["B", 0.5329, 0.435, 0.4341], ["O", 0.1103, 0.0693, 0.3453], ["O", 0.6029, 0.0673, 0.7422], ["O", 0.8886, 0.7034, 0.2777], ["B", 0.552, 0.2022, 0.5801], ["B", 0.7559, 0.2781, 0.8536], ["Al", 0.7245, 0.3247, 0.3449], ["O", 0.4677, 0.2143, 0.8776], ["O", 0.2442, 0.5868, 0.7049], ["O", 0.7865, 0.9938, 0.6946], ["O", 0.9567, 0.9378, 0.282], ["Al", 0.8206, 0.6997, 0.6976], ["O", 0.2652, 0.0134, 0.519], ["O", 0.5363, 0.2987, 0.6038], ["Al", 0.6091, 0.9891, 0.5923], ["O", 0.0824, 0.3294, 0.9076], ["B", 0.896, 0.1216, 0.5559], ["O", 0.9219, 0.9601, 0.432], ["O", 0.023, 0.1831, 0.5748], ["O", 0.2195, 0.1166, 0.425], ["B", 0.642, 0.8951, 0.6823], ["O", 0.9361, 0.2203, 0.7588], ["B", 0.3765, 0.4707, 0.6259], ["Al", 0.5807, 0.1116, 0.6823], ["O", 0.8737, 0.2906, 0.8711], ["O", 0.5776, 0.9575, 0.8159], ["B", 0.8093, 0.0719, 0.4675], ["O", 0.9928, 0.3584, 0.6659], ["O", 0.6332, 0.7757, 0.66], ["O", 0.0832, 0.4096, 0.3525], ["O", 0.057, 0.8652, 0.2247], ["O", 0.7768, 0.5034, 0.3575], ["O", 0.9241, 0.9286, 0.8546], ["O", 0.5766, 0.6987, 0.5303], ["O", 0.8331, 0.2993, 0.3031], ["O", 0.4235, 0.7335, 0.4688], ["Al", 0.4117, 0.6024, 0.4273], ["O", 0.0337, 0.2264, 0.8351], ["O", 0.2404, 0.8775, 0.5872], ["B", 0.9668, 0.8318, 0.2621], ["B", 0.0129, 0.0496, 0.3102], ["O", 0.9918, 0.675, 0.6367], ["O", 0.6636, 0.6523, 0.7256], ["O", 0.4211, 0.0373, 0.4316], ["Al", 0.6176, 0.4773, 0.6078], ["Al", 0.569, 0.8491, 0.5055], ["Al", 0.1615, 0.49, 0.6556], ["Al", 0.8029, 0.4865, 0.4205], ["B", 0.33, 0.5516, 0.8316], ["Al", 0.1651, 0.7531, 0.6296], ["O", 0.9565, 0.6328, 0.4418], ["O", 0.236, 0.394, 0.6343], ["B", 0.3281, 0.1362, 0.8822], ["B", 0.5038, 0.6943, 0.5708], ["O", 0.6898, 0.1981, 0.8146], ["O", 0.9742, 0.8384, 0.7834], ["O", 0.9602, 0.7744, 0.3741], ["O", 0.3739, 0.2636, 0.3095], ["O", 0.055, 0.6861, 0.8009], ["B", 0.7321, 0.2071, 0.424], ["B", 0.1646, 0.3206, 0.2377], ["B", 0.9613, 0.9337, 0.8072], ["Al", 0.4814, 0.7977, 0.7841], ["B", 0.1922, 0.424, 0.3771], ["O", 0.4505, 0.6626, 0.8188], ["O", 0.5826, 0.0116, 0.5183], ["O", 0.3199, 0.766, 0.7629], ["B", 0.2693, 0.7146, 0.7158], ["O", 0.4762, 0.1778, 0.691], ["O", 0.1676, 0.5953, 0.6076], ["Al", 0.061, 0.9792, 0.4008], ["O", 0.2781, 0.9984, 0.883], ["B", 0.4828, 0.1016, 0.3908], ["Al", 0.1965, 0.3, 0.8734], ["Al", 0.4076, 0.2384, 0.6512], ["O", 0.5784, 0.4552, 0.8605], ["O", 0.4856, 0.9944, 0.8941], ["O", 0.9104, 0.6498, 0.7339], ["Al", 0.3747, 0.419, 0.302], ["O", 0.407, 0.1184, 0.3539], ["B", 0.9012, 0.9817, 0.6811], ["O", 0.7901, 0.1225, 0.4259], ["O", 0.2484, 0.1624, 0.6295], ["O", 0.1343, 0.1986, 0.2207], ["O", 0.0533, 0.3489, 0.2467], ["O", 0.9072, 0.8707, 0.6783], ["O", 0.7037, 0.3478, 0.8758], ["H", 0.0404, 0.1361, 0.2138], ["H", 0.0867, 0.444, 0.2407], ["H", 0.7856, 0.2664, 0.2727], ["H", 0.05, 0.7855, 0.21], ["H", 0.4905, 0.4501, 0.8561], ["H", 0.5536, 0.9666, 0.851], ["H", 0.9134, 0.8501, 0.8714], ["H", 0.5168, 0.0895, 0.9003]]}, "definitions": "The barrier for holes is the channel's valence edge less the insulator's, and that for electrons is the insulator's conduction edge less the channel's. By our own rule, the glass's valence edge passes over one filled level for every 20 anions, which in oxides usually puts it 0.2 to 0.7 eV under the highest, and with nitrogen can put it further. Its conduction edge passes over up to as many empty levels that are spread over fewer than ten atoms.", "run_times": ["r²SCAN and HSE06 on the channel in our DFT code, 2 runs (3 to 12 atoms): 24 to 45 s each on 16 vCPUs (AMD EPYC, Intel Xeon).", "melt, quench and vibrations of the glass with PET-MAD, 6 runs (125 atoms): 2,730 to 4,845 s each on 4 vCPUs (AMD EPYC).", "r²SCAN relaxation of the glass in our DFT code, 6 runs (125 atoms): 120 to 436 s each on 16 vCPUs (AMD EPYC, Intel Xeon).", "levels of the glass in our DFT code, once with HSE06 and twice with dielectric-dependent PBE0, 6 runs (125 atoms): 251 to 324 s each on 16 vCPUs (AMD EPYC, Intel Xeon).", "melt and quench of the film with PET-MAD, 16 runs (162 atoms): 988 to 3,281 s each on 4 vCPUs (AMD EPYC, Intel Xeon).", "relaxation of the sheet on the film with PET-MAD and D3, 16 runs (198 atoms): 589 to 755 s each on 4 vCPUs (AMD EPYC).", "r²SCAN+rVV10 relaxation of the stack in our DFT code, 16 runs (198 atoms): 75 to 157 s each on 16 vCPUs (AMD EPYC, Intel Xeon)."]}